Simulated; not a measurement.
{"formula": "Ta5AuS", "space_group": "F-43m", "property": "phonon spectrum", "method": {"name": "harmonic phonons by finite displacements in r²SCAN", "program": "The DFT code for the forces and phonopy 4.13 for the interpolation, with our own scripts for the force constants and sums", "known_error": "In our tests on crystals that r²SCAN makes metals without moments, the entropy at 298 K was typically 2% from the measured one and at worst 13% too low (13 crystals), the highest optical frequency at Γ, without any longitudinal shift, typically 4% and at worst 14% (14), and the zone's boundary wasn't tested."}, "notes": ["The force constants are from frozen waves at 3 distinct wavevectors, on a superlattice that is at least 17 Å across.", "The electrons are smeared by 0.15 eV, which weakens any anomaly that comes from the Fermi surface.", "The sums over the modes are given whether or not the crystal survives to each temperature, and leave out anharmonicity, thermal expansion and the electrons' part.", "The k-points can move a metal's low modes far: in our tests a denser mesh raised one by half in one metal, and made a large imaginary one real in another.", "An instability that the Fermi surface causes between the calculated wavevectors could be missed, as could a weak one to a uniform strain.", "The Debye temperature is that of a Debye spectrum with the same mean frequency, and can lie far from the usual one, which rests on the sound waves.", "The dispersion's lines are in the reciprocal axes of the conventional cell, and run from Γ up to the wave that doubles the primitive cell. A point with * is interpolated, which is least sure for the lowest branches, and can make a real mode imaginary.", "The values leave out spin–orbit coupling."], "values": {"has_imaginary_modes": false, "highest_frequency_cm-1": 341, "optical_frequencies_at_gamma_cm-1": [80, 80, 80, 80, 87, 87, 87, 89, 89, 92, 92, 92, 92, 92, 92, 94, 94, 95, 97, 97, 97, 103, 103, 103, 105, 105, 105, 116, 116, 116, 123, 123, 124, 124, 124, 128, 128, 128, 136, 148, 148, 148, 151, 151, 151, 156, 156, 157, 157, 157, 159, 159, 159, 162, 162, 162, 165, 165, 165, 172, 182, 182, 182, 202, 206, 206, 210, 210, 210, 278, 278, 278, 287, 331, 331, 331, 338, 338, 340, 340, 340], "frequencies_at_zone_boundary_cm-1": {"X": [47, 47, 64, 64, 67, 74, 74, 78, 79, 79, 80, 82, 83, 85, 88, 88, 90, 96, 96, 97, 101, 101, 102, 105, 105, 107, 107, 112, 113, 116, 117, 118, 118, 121, 121, 125, 125, 127, 131, 131, 132, 134, 138, 138, 138, 142, 146, 146, 150, 150, 152, 156, 156, 156, 159, 159, 159, 165, 165, 171, 171, 176, 178, 180, 180, 187, 202, 206, 206, 211, 211, 211, 278, 278, 280, 280, 334, 335, 335, 338, 338, 338, 340, 341], "L": [49, 49, 56, 56, 72, 76, 76, 76, 77, 83, 83, 85, 85, 88, 89, 90, 90, 96, 98, 98, 100, 100, 101, 101, 104, 105, 106, 106, 111, 113, 114, 114, 117, 117, 125, 125, 127, 127, 132, 134, 134, 138, 139, 139, 142, 142, 143, 148, 153, 153, 153, 155, 156, 156, 160, 160, 160, 163, 163, 168, 172, 172, 178, 183, 183, 184, 204, 204, 204, 211, 211, 212, 278, 278, 280, 283, 332, 335, 335, 337, 337, 340, 341, 341]}, "dispersion_cm-1": {"(ζ, 0, 0)": {"ζ = 0": [0, 0, 0, 80, 80, 80, 80, 87, 87, 87, 89, 89, 92, 92, 92, 92, 92, 92, 94, 94, 95, 97, 97, 97, 103, 103, 103, 105, 105, 105, 116, 116, 116, 123, 123, 124, 124, 124, 128, 128, 128, 136, 147, 147, 147, 151, 151, 151, 156, 156, 157, 157, 157, 159, 159, 159, 162, 162, 162, 165, 165, 165, 172, 182, 182, 182, 203, 206, 206, 210, 210, 210, 278, 278, 278, 287, 331, 331, 331, 337, 337, 340, 340, 340], "ζ = 1/2*": [29, 29, 57, 74, 74, 75, 77, 81, 81, 83, 83, 85, 85, 86, 87, 90, 90, 90, 97, 98, 98, 100, 101, 101, 105, 105, 105, 105, 112, 112, 115, 119, 119, 120, 122, 122, 122, 125, 130, 132, 132, 143, 143, 143, 143, 147, 150, 150, 150, 152, 153, 155, 155, 158, 159, 159, 160, 163, 163, 168, 168, 170, 177, 182, 182, 185, 203, 205, 206, 211, 211, 211, 278, 278, 279, 284, 332, 333, 333, 338, 339, 339, 339, 340], "ζ = 1": [47, 47, 64, 64, 67, 74, 74, 78, 79, 79, 80, 82, 83, 85, 88, 88, 90, 96, 96, 97, 101, 101, 102, 105, 105, 107, 107, 112, 113, 116, 117, 118, 118, 121, 121, 125, 125, 127, 131, 131, 132, 134, 138, 138, 138, 142, 146, 146, 150, 150, 152, 156, 156, 156, 159, 159, 159, 165, 165, 171, 171, 176, 178, 180, 180, 187, 202, 206, 206, 211, 211, 211, 278, 278, 280, 280, 334, 335, 335, 338, 338, 338, 340, 341]}, "(ζ, ζ, 0)": {"ζ = 0": [0, 0, 0, 80, 80, 80, 80, 87, 87, 87, 89, 89, 92, 92, 92, 92, 92, 92, 94, 94, 95, 97, 97, 97, 103, 103, 103, 105, 105, 105, 116, 116, 116, 123, 123, 124, 124, 124, 128, 128, 128, 136, 147, 147, 147, 151, 151, 151, 156, 156, 157, 157, 157, 159, 159, 159, 162, 162, 162, 165, 165, 165, 172, 182, 182, 182, 203, 206, 206, 210, 210, 210, 278, 278, 278, 287, 331, 331, 331, 337, 337, 340, 340, 340], "ζ = 1/2*": [40, 44, 63, 65, 67, 73, 74, 77, 79, 81, 85, 85, 85, 89, 89, 90, 90, 91, 97, 99, 99, 101, 101, 102, 104, 105, 105, 106, 112, 115, 115, 115, 118, 120, 123, 125, 125, 126, 131, 131, 134, 139, 140, 141, 142, 144, 144, 147, 149, 150, 153, 155, 155, 158, 159, 160, 162, 163, 163, 169, 170, 172, 178, 181, 183, 185, 204, 204, 204, 211, 211, 212, 278, 278, 280, 282, 333, 334, 335, 337, 338, 339, 340, 340], "ζ = 1": [47, 47, 64, 64, 67, 74, 74, 78, 79, 79, 80, 82, 83, 85, 88, 88, 90, 96, 96, 97, 101, 101, 102, 105, 105, 107, 107, 112, 113, 116, 117, 118, 118, 121, 121, 125, 125, 127, 131, 131, 132, 134, 138, 138, 138, 142, 146, 146, 150, 150, 152, 156, 156, 156, 159, 159, 159, 165, 165, 171, 171, 176, 178, 180, 180, 187, 202, 206, 206, 211, 211, 211, 278, 278, 280, 280, 334, 335, 335, 338, 338, 338, 340, 341]}, "(ζ, ζ, ζ)": {"ζ = 0": [0, 0, 0, 80, 80, 80, 80, 87, 87, 87, 89, 89, 92, 92, 92, 92, 92, 92, 94, 94, 95, 97, 97, 97, 103, 103, 103, 105, 105, 105, 116, 116, 116, 123, 123, 124, 124, 124, 128, 128, 128, 136, 147, 147, 147, 151, 151, 151, 156, 156, 157, 157, 157, 159, 159, 159, 162, 162, 162, 165, 165, 165, 172, 182, 182, 182, 203, 206, 206, 210, 210, 210, 278, 278, 278, 287, 331, 331, 331, 337, 337, 340, 340, 340], "ζ = 1/4*": [27, 27, 48, 74, 74, 76, 79, 79, 83, 85, 85, 86, 87, 87, 88, 90, 91, 91, 97, 97, 99, 99, 101, 101, 103, 104, 104, 104, 110, 110, 115, 118, 118, 120, 122, 122, 126, 126, 130, 130, 130, 141, 145, 145, 146, 147, 148, 148, 154, 154, 155, 155, 155, 157, 160, 160, 161, 162, 162, 166, 169, 169, 176, 183, 183, 183, 203, 205, 205, 211, 211, 211, 278, 278, 279, 285, 332, 333, 333, 338, 338, 340, 340, 340], "ζ = 1/2": [49, 49, 56, 56, 72, 76, 76, 76, 77, 83, 83, 85, 85, 88, 89, 90, 90, 96, 98, 98, 100, 100, 101, 101, 104, 105, 106, 106, 111, 113, 114, 114, 117, 117, 125, 125, 127, 127, 132, 134, 134, 138, 139, 139, 142, 142, 143, 148, 153, 153, 153, 155, 156, 156, 160, 160, 160, 163, 163, 168, 172, 172, 178, 183, 183, 184, 204, 204, 204, 211, 211, 212, 278, 278, 280, 283, 332, 335, 335, 337, 337, 340, 341, 341]}}, "density_of_states": {"bin_width_cm-1": 20, "percent_of_modes": [0, 1, 2, 7, 15, 15, 11, 15, 9, 4, 7, 0, 0, 4, 1, 0, 8, 2]}, "mean_frequency_cm-1": 155, "mean_frequency_by_element_cm-1": {"Ta": 134, "Au": 116, "S": 296}, "debye_temperature_of_the_mean_frequency_K": 297, "widest_gap_cm-1": 66, "branch_groups": [{"branches": 66, "range_cm-1": [0, 187], "kinetic_energy_percent": {"Ta": 80, "Au": 18}}, {"branches": 6, "range_cm-1": [202, 212], "kinetic_energy_percent": {"Ta": 98}}, {"branches": 4, "range_cm-1": [278, 287], "kinetic_energy_percent": {"S": 85, "Ta": 15}}, {"branches": 8, "range_cm-1": [331, 341], "kinetic_energy_percent": {"S": 92}}], "zero_point_energy_meV_per_atom": 28.8, "vibrational_free_energy_meV_per_atom": {"50 K": 28, "100 K": 24, "200 K": 3, "298 K": -29, "600 K": -171, "1000 K": -418}, "vibrational_entropy_J_per_K_mol_atoms": {"50 K": 4.0, "100 K": 12.9, "200 K": 26.7, "298 K": 35.8, "600 K": 52.7, "1000 K": 65.4}, "isochoric_heat_capacity_J_per_K_mol_atoms": {"50 K": 8.5, "100 K": 16.9, "200 K": 22.2, "298 K": 23.6, "600 K": 24.6, "1000 K": 24.8}, "isochoric_specific_heat_at_298_K_J_per_g_K": 0.146, "mean_on_site_force_constant_N_per_m": {"Ta": 218, "Au": 175, "S": 175}, "rms_displacement_along_one_axis_at_298_K_Å": {"Ta": 0.062, "Au": 0.066, "S": 0.075}, "rms_displacement_along_one_axis_at_0_K_Å": {"Ta": 0.028, "Au": 0.029, "S": 0.046}}, "structure": {"cell": {"a": 12.551}, "sites": [["Ta", "16e", 0.0818, 0.0818, 0.0818], ["Ta", "16e", 0.8676, 0.8676, 0.8676], ["Ta", "24f", 0.2768, 0, 0], ["Ta", "24g", 0.0515, 0.25, 0.25], ["Au", "16e", 0.6495, 0.6495, 0.6495], ["S", "16e", 0.3808, 0.3808, 0.3808]], "relaxed_in": "r²SCAN", "starting_structure": "a calculated one from the Materials Project"}, "ground_state": {"method": "r²SCAN", "program": "dft", "energy_above_hull_meV_per_atom": 0, "magnetic_order": "none"}, "notes_on_the_results": {"notes": ["The zone's boundary is listed only where a wave doubles the cell. The softest mode there has 68% of its kinetic energy on Ta and 31% on Au, and moves the atoms mostly across the wavevector. Au moves furthest."]}, "run_times": {"this_property": ["r²SCAN single point, 46 runs: from 48 s (28 atoms, 6×6×6 k-mesh) to 12 min (56 atoms, 108 k-points) on 16 vCPUs, summing to 4.8 h.", "phonopy, phonon spectrum and thermal properties from given force constants (28 atoms): 2 s on 4 vCPUs (AMD EPYC).", "phonopy, phonon density of states from given force constants (28 atoms): 2 s on 4 vCPUs (AMD EPYC).", "phonopy, phonon dispersion from given force constants (28 atoms): 1 s on 4 vCPUs (AMD EPYC).", "Together these used 77 vCPU-hours."]}}